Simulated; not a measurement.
{"formula": "K2HoWO4(PO4)", "space_group": "Ibca", "property": "orbital make-up of the electronic states", "method": {"name": "r²SCAN, with Löwdin's projections of the states", "program": "our DFT code", "known_error": "In our tests on 61 crystals, our DFT code and VASP agreed within 0.05 eV on a centre and 1 point on a share nine times in ten, but another choice of orbitals often changes a share by 10 to 60% of itself, and typically moves a centre by 0.1 eV, or by 0.3 for an early metal's d and 0.7 for a metal's p."}, "notes": ["Our DFT code projects the states on free atoms' orbitals, made orthogonal by Löwdin's method, and our own script averages over energy, so counts and shares are approximate.", "A shell's centre is the mean energy of the middle 80% of its filled states, over all its element's atoms, and its marks are the means around their 10% and 90% points. Its count includes its share of the bonds, so a formally empty shell has one too.", "What a shell has below the lowest energy that is counted, as in the 2s bands of N, O and F, is left out, so its count can be short.", "Energies are from the valence-band top, and states are counted down to −12 eV, or −17 for K 3p. A shell may have gaps between its marks, so its centre is a mean and needn't be a level. Weight in a distant band can pull a mark far out, and the centre too.", "The shares of the highest filled and the lowest empty state are means over any states that are degenerate with them. Those within 0.3 eV can differ, since a flatter band nearby can outweigh that state.", "The rest of the states lies in shells that aren't named, such as most elements' outer s, or in no orbital, as between the atoms. Most metals' empty p shells aren't projected on, so their neighbours' counts and shares take in part of that weight.", "The d shell of Ho is wide enough to take in part of the neighbours' states, so its weight in the filled states can be too high.", "These states are calculated without spin–orbit coupling, which would split W 5d.", "The remaining notes are on the crystal's structure and ground state.", "Ho is calculated as trivalent, with its 4f electrons held in the core, so their moment and levels are left out. Its PAW file is pslibrary's, regenerated with an added f projector that was set by agreement with VASP.", "The gap in r²SCAN is usually too narrow, but the 4f levels that are left out, above all Pr's and Tb's, can really lie inside a wide gap, and make the real one narrower still.", "The ground state's values with spin–orbit coupling are our DFT code's without it, plus the changes that VASP finds in r²SCAN, since our DFT code can't add it with our PAW files that hold 4f electrons in the core."], "structure": {"cell": {"a": 6.86, "b": 12.085, "c": 19.728}, "sites": [["K", "16f", 0.0299, 0.0803, 0.1563], ["Ho", "8d", 0.25, 0.324, 0], ["W", "8e", 0, 0.25, 0.3361], ["P", "8d", 0.25, 0.0691, 0], ["O", "16f", 0.0538, 0.1337, 0.7851], ["O", "16f", 0.076, 0.1502, 0.007], ["O", "16f", 0.2119, 0.2222, 0.3868], ["O", "16f", 0.2337, 0.0072, 0.5616]], "relaxed_in": "r²SCAN", "starting_structure": "a measured one from the Crystallography Open Database"}, "values": {"filled_shells": {"K 3p": {"electrons_per_atom": 6.0, "centre_eV": -11.02, "lower_mark_eV": -11.1, "upper_mark_eV": -10.9}, "Ho 5d": {"electrons_per_atom": 1.2, "centre_eV": -3.05, "lower_mark_eV": -5.6, "upper_mark_eV": -0.8}, "W 5d": {"electrons_per_atom": 3.2, "centre_eV": -3.54, "lower_mark_eV": -4.0, "upper_mark_eV": -3.1}, "P 3p": {"electrons_per_atom": 1.0, "centre_eV": -4.57, "lower_mark_eV": -5.2, "upper_mark_eV": -2.8}, "O 2p": {"electrons_per_atom": 4.9, "centre_eV": -2.1, "lower_mark_eV": -4.6, "upper_mark_eV": -0.4}}, "shares_within_0.3_eV_of_the_valence_band_top_percent": {"O 2p": 97, "Ho 5d": 1, "the rest": 2}, "shares_within_0.3_eV_of_the_conduction_band_bottom_percent": {"W 5d": 57, "O 2p": 31, "Ho 5d": 2, "the rest": 9}, "shares_of_the_highest_filled_state_percent": {"O 2p": 97, "Ho 5d": 1, "the rest": 2}, "shares_of_the_lowest_empty_state_percent": {"W 5d": 47, "O 2p": 24, "Ho 5d": 1, "the rest": 28}}, "ground_state": {"method": "r²SCAN", "program": "our DFT code", "energy_above_hull_meV_per_atom": 0, "magnetic_order_without_4f_moments": "none"}, "notes_on_the_results": {"notes": ["The highest energy at which K 3p holds most of the states is −10.90 eV, and the next band begins 3.20 eV above that."]}, "run_times": {"this_property": ["Our DFT code, r²SCAN single point with density of states (52 atoms, 5×5×5 k-mesh, 10×10×10 k-mesh for the density of states): 6.1 min on 16 vCPUs (AMD EPYC)."]}}